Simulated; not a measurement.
{"formula": "CuCoHfS4", "space_group": "Imma", "property": "relaxed structure and formation energy", "method": {"name": "r²SCAN", "program": "dft", "known_error": "On compounds other than oxides and halides in our tests, it missed measured formation enthalpies by 0.06 eV per atom and volumes by 1.6% on average. Its competing phases and elements may have used any of our builds. Put on one zero, their energies agreed within 0.13 meV per atom in nine of ten, but about one magnetic run in fifty ended in another state."}, "notes": ["A learned potential took the relaxation's first steps, and DFT finished it. No distortion of lower symmetry was looked for, except any that an order of spins or orbitals brings, so the crystal may be unstable against one.", "The values with spin–orbit coupling rest on a further run, with no atom moved. All the others leave it out.", "The hull is built from a list of measured and predicted phases of these elements, in the same method. Most of those were relaxed by a learned potential and then loosely by DFT, which in a few left the potential's cell as it was.", "In our tests the cohesive energies of 22 transition metals missed by 0.4 eV per atom on average, and a compound carries its elements' errors in proportion.", "A label such as S1 counts that element's sites, in the structure's order.", "Our list of phases has no other structure of this formula, so none was compared.", "r²SCAN puts Cu's and Ag's filled d levels too high, so such a compound's gap is typically 0.6 to 1.1 eV too narrow, and can close."], "caution": "Some of these results are doubtful; see the notes after them.", "values": {"formation_energy_eV_per_atom": -0.979, "energy_above_hull_meV_per_atom": 54, "cohesive_energy_eV_per_atom": 4.81, "band_gap_eV": 0.33, "gap_is_direct": false, "least_direct_gap_eV": 0.65, "density_g_per_cm3": 5.76, "volume_Å3_per_atom": 17.68, "magnetic_order": "none", "formation_energy_with_spin_orbit_eV_per_atom": -0.979, "band_gap_with_spin_orbit_eV": 0.32, "least_direct_gap_with_spin_orbit_eV": 0.65, "dimensions_of_bonding": 3, "is_polar": false, "nearest_neighbours_Å": {"Cu–S": 2.27, "Co–S": 2.34, "Hf–S": 2.51}, "neighbours": {"Cu": "4 S (2 at 2.27 and 2 at 2.29 Å) [CuS₄ tetrahedron, angles 102 to 121°]", "Co": "6 S (2 at 2.34 and 4 at 2.35 Å) [CoS₆ octahedron, angles 83 to 97°]", "Hf": "6 S (4 at 2.51 and 2 at 2.53 Å) [HfS₆ octahedron, angles 83 to 97°]", "S1": "1 Cu at 2.27 Å, 1 Co at 2.34 Å and 2 Hf at 2.51 Å", "S2": "1 Cu at 2.29 Å, 2 Co at 2.35 Å and 1 Hf at 2.53 Å"}, "shortest_distances_of_other_pairs_Å": {"Co–Hf": 3.52, "Co–Co": 3.53, "Hf–Hf": 3.54}, "lowest_mixture_of_other_formulas": [{"formula": "Cu4Hf7S16", "space_group": "R3m", "share_of_atoms": 0.551, "formation_energy_eV_per_atom": -1.464, "structure_is_by_analogy": true}, {"formula": "CuCo2S4", "space_group": "Fd-3m", "share_of_atoms": 0.357, "formation_energy_eV_per_atom": -0.516, "structure_is_from": "the Materials Project"}, {"formula": "CoS", "space_group": "F-43m", "share_of_atoms": 0.082, "formation_energy_eV_per_atom": -0.51, "structure_is_from": "our own calculations"}, {"formula": "Cu", "share_of_atoms": 0.01}], "energy_above_that_mixture_meV_per_atom": 54}, "structure": {"cell": {"a": 7.086, "b": 7.061, "c": 9.896}, "sites": [["Cu", "4e", 0, 0.25, 0.619], ["Co", "4a", 0, 0, 0], ["Hf", "4c", 0.25, 0.25, 0.25], ["S", "8h", 0, -0.0011, 0.2362], ["S", "8i", 0.2192, 0.25, 0.9957]], "relaxed_in": "r²SCAN", "before_relaxation": {"source": "a guess, made by putting other elements into a known structure and scaling its cell", "space_group": "Imma", "cell": {"a": 7.07, "b": 7.103, "c": 9.951}, "sites": [["Cu", "4e", 0, 0.25, 0.621], ["Co", "4a", 0, 0, 0], ["Hf", "4c", 0.25, 0.25, 0.25], ["S", "8h", 0, 0.0029, 0.2401], ["S", "8i", 0.2296, 0.25, 0.999]]}}, "notes_on_the_results": {"notes": ["With a gap as narrow as this crystal's, r²SCAN can put the wrong valley lowest, as it does in Ge.", "Through its 4 S, Cu shares corners with 6 Co and 6 Hf. Through its 6 S, Co shares edges with 2 Co and 4 Hf, and corners with 6 Cu. Through its 6 S, Hf shares edges with 4 Co and 2 Hf, and corners with 6 Cu.", "The formation energy is relative to fcc Cu, ferromagnetic fcc Co (lower in r²SCAN than its usual form), hcp Hf and orthorhombic S₈.", "This is the lowest state found from seven collinear starts. With the two compared states relaxed and with the full k-points, this state lies 346 meV per Co below parallel spins.", "The band gap is indirect, from Γ to a point near k = (0.54, 0.45, 0). The least direct gap lies at Γ. Here k is in the reciprocal axes of the conventional cell."]}, "run_times": {"relaxation_and_ground_state": ["The learned potential PET-OMat, first guess at the structure, which DFT may not use (14 atoms): 8 s on 4 vCPUs (AMD EPYC).", "r²SCAN single point, 6 runs (14 atoms): from 12 s (48 k-points) to 36 s (6×6×6 k-mesh) on 4 vCPUs (AMD EPYC), summing to 2.3 min.", "r²SCAN single point, 9 runs (spin-polarised): from 14 s (14 atoms, 180 k-points, light settings) to 2.1 min (28 atoms, 96 k-points, light settings) on 16 vCPUs, summing to 7.1 min.", "r²SCAN relaxation, 5 runs (14 atoms): from 10 s (72 k-points, 6 steps) to 71 s (7×7×7 k-mesh, spin-polarised, 6 steps) on 16 vCPUs (AMD EPYC), summing to 3.5 min.", "r²SCAN single point with band energies (14 atoms, 108 k-points, bands at 96 k-points): 16 s on 16 vCPUs (AMD EPYC).", "r²SCAN single point with band energies, 2 runs (14 atoms, 108 k-points): 17 s (bands at 14 k-points) and 25 s (bands at 15 k-points) on 4 vCPUs (AMD EPYC).", "r²SCAN+SOC single point with band energies (14 atoms, 48 k-points, bands at 12 k-points): 14 s on 16 vCPUs (AMD EPYC).", "Together these used 3.2 vCPU-hours."]}}